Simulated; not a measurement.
{"formula": "MgRh2Ge2", "space_group": "I4/mmm", "property": "orbital make-up of the electronic states", "method": {"name": "r²SCAN, with Löwdin's projections of the states", "program": "our DFT code", "known_error": "In our tests on 61 crystals, our DFT code and VASP agreed within 0.05 eV on a centre and 1 point on a share nine times in ten, but another choice of orbitals often changes a share by 10 to 60% of itself, and typically moves a centre by 0.1 eV, or by 0.3 for an early metal's d and 0.7 for a metal's p."}, "notes": ["Our DFT code projects the states on free atoms' orbitals, made orthogonal by Löwdin's method, and our own script averages over energy, so counts and shares are approximate.", "A shell's centre is the mean energy of the middle 80% of its filled states, over all its element's atoms, and its marks are the means around their 10% and 90% points. Its count includes its share of the bonds, so a formally empty shell has one too.", "Energies are from the Fermi level, and states are counted down to −12 eV, or −17 for Ge 4s and Ge 4p. A shell may have gaps between its marks, so its centre is a mean and needn't be a level. Weight in a distant band can pull a mark far out, and the centre too.", "Densities of states are of both spins, and are converged to about 5%, except beside narrow peaks and in dips. Those at the Fermi level are averaged over about 0.1 eV, so beside a steep edge they take in its tail.", "The rest of the states lies in shells that aren't named, such as most elements' outer s, or in no orbital, as between the atoms. Most metals' empty p shells aren't projected on, so their neighbours' counts and shares take in part of that weight."], "structure": {"cell": {"a": 4.106, "c": 10.006}, "sites": [["Mg", "2a", 0, 0, 0], ["Rh", "4d", 0, 0.5, 0.25], ["Ge", "4e", 0, 0, 0.3783]], "relaxed_in": "r²SCAN", "starting_structure": "a calculated one from the Open Quantum Materials Database"}, "values": {"filled_shells": {"Rh 4d": {"electrons_per_atom": 8.5, "centre_eV": -3.1, "lower_mark_eV": -5.3, "upper_mark_eV": -1.4}, "Ge 4s": {"electrons_per_atom": 1.4, "centre_eV": -9.53, "lower_mark_eV": -11.4, "upper_mark_eV": -3.5}, "Ge 4p": {"electrons_per_atom": 3.0, "centre_eV": -4.18, "lower_mark_eV": -7.0, "upper_mark_eV": -1.4}}, "states_at_the_fermi_level_per_eV_per_atom": 0.34, "mean_states_per_eV_per_atom_in_ranges_from_the_fermi_level": {"−1.5 to 0 eV": 0.34, "−0.3 to 0 eV": 0.34, "0 to 0.3 eV": 0.44, "0 to 1.5 eV": 0.4}, "shares_at_the_fermi_level_percent": {"Rh 4d": 47, "Ge 4p": 31, "Ge 4s": 6, "the rest": 16}, "states_at_the_fermi_level_per_eV_per_atom_of_its_element": {"Rh 4d": 0.4, "Ge 4s": 0.049, "Ge 4p": 0.27}}, "ground_state": {"method": "r²SCAN", "program": "our DFT code", "energy_above_hull_meV_per_atom": 76, "magnetic_order": "none"}, "notes_on_the_results": {"notes": ["Within 1.5 eV of the Fermi level the density of states, per eV and atom and averaged over about 0.1 eV, is highest (0.51) at +0.25 eV. Within 1.5 eV of the Fermi level it is lowest (0.19) at −1.15 eV."]}, "run_times": {"this_property": ["Our DFT code, r²SCAN single point with density of states (5 atoms, 9×9×9 k-mesh, 17×17×17 k-mesh for the density of states): 46 s on 4 vCPUs (Intel Xeon)."]}}